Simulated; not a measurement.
{"formula": "NiIr5", "space_group": "Cm", "property": "plasma frequency and Fermi velocity", "method": {"name": "r²SCAN", "program": "The DFT code and BoltzTraP2 26.3.1", "known_error": "In our tests on 28 metals, its plasma frequencies missed the measured ones by 13% in the median and were mostly too high, most of all in the magnets Fe and FeSn, at 1.7 and 2.6 times the measured."}, "notes": ["BoltzTraP2 interpolated the bands from 7818 irreducible k-points. The sums over the Fermi surface are at 300 K, without spin–orbit coupling. The plasma frequency is Drude's, unscreened. All electrons are taken to have one mean free path λ, which isn't calculated. Correlations that make electrons heavier are left out.", "These are the figures of the magnetic order that is given, and can change much with that order.", "The remaining notes are on the crystal's structure and ground state.", "r²SCAN can give a metal moments that are too large, or that the real one lacks, and can choose the wrong order."], "structure": {"cell": {"a": 9.843, "b": 2.717, "c": 6.384, "beta": 104.71}, "sites": [["Ni", "2a", 0, 0, 0], ["Ir", "2a", 0.0562, 0, 0.6151], ["Ir", "2a", 0.3341, 0, 0.6731], ["Ir", "2a", 0.3872, 0, 0.275], ["Ir", "2a", 0.6642, 0, 0.3301], ["Ir", "2a", 0.7209, 0, 0.9467]], "relaxed_in": "r²SCAN", "starting_structure": "a calculated one from the Alexandria database"}, "values": {"plasma_frequency_eV": 4.32, "rms_fermi_velocity_1e5_m_per_s": 2.97, "resistivity_times_mean_free_path_1e-16_ohm_m2": 8.96, "lowest_plasma_frequency_eV": 3.17, "highest_plasma_frequency_eV": 5.87, "resistivity_times_mean_free_path_along_best_axis_1e-16_ohm_m2": 5.62, "resistivity_times_mean_free_path_along_worst_axis_1e-16_ohm_m2": 13.2}, "ground_state": {"method": "r²SCAN", "program": "dft", "energy_above_hull_meV_per_atom": 78, "magnetic_order": "antiferromagnetic"}, "notes_on_the_results": {"notes": ["The plasma frequency is 5.87 eV along b, 3.38 at 9° from [101] and 3.17 at 16° from [10−1], with a root mean square of 4.32. On their own k-mesh, these sums have 1.12 states per eV and atom at the Fermi level.", "The resistivity times λ is 5.62 × 10⁻¹⁶ Ω m² along b, 12.3 at 12° from the normal to the bc plane and 13.2 at 12° from c, with a harmonic mean of 8.96.", "The remaining notes are on the crystal's structure and ground state.", "Another structure of this formula, one from Alexandria in space group Pmmn, lies 40 meV per atom below the crystal."]}, "run_times": {"this_property": ["r²SCAN single point with band energies, 36 runs (12 atoms, 576 k-points, spin-polarised): from 48 s (bands at 124 k-points) to 2.2 min (bands at 411 k-points) on 16 vCPUs (AMD EPYC), summing to 51 min.", "BoltzTraP2, band interpolation and Boltzmann transport, 4 runs (12 atoms, 34 bands): from 13 s (124 irreducible k-points) to 67 s (2,982 irreducible k-points) on 4 vCPUs (AMD EPYC), summing to 1.8 min.", "BoltzTraP2, band interpolation and Boltzmann transport (12 atoms, 34 bands, 7,818 irreducible k-points): 3.5 min on 32 vCPUs (AMD EPYC).", "Together these used 16 vCPU-hours."]}}